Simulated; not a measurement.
{"property": "XPS core-level shifts at a defect", "host": "diamond", "formula": "C", "space_group": "Fd-3m", "defect": "As on a site of C next to an interstitial H", "symbol": "As_C–H_i(0)", "charge": 0, "series": ["Core-level shifts of As in diamond", "Core-level shifts of the host's atoms around a guest on a site of C next to an interstitial H in diamond"], "method": "Every value is calculated by DFT, and not measured, in the plane-wave PAW program VASP 6.6.1. The cell has 216 sites, on a lattice from r²SCAN in our DFT code, with one mean-value k-point, a cutoff of 410 eV and the PAW files As_GW, C and H. The start is the lowest state of this charge in an earlier search of many sites, shapes and spins, in r²SCAN and HSE06. Its relaxation is in the meta-GGA r²SCAN, as a closed shell. That state's bonds, charges and core levels are used to choose at most three atoms, within 5.5 Å of the defect. On that structure, r²SCAN, the screened hybrid HSE06 and the GGA PBEsol give each one's binding energy as the difference of two total energies (ΔSCF), without and with a whole core hole. Its electron leaves the cell, the valence electrons relax, and the atoms and the other core electrons are held. The hole has no spin, and there is no spin–orbit coupling. Such an energy holds a constant of the PAW file, so only its shift is given, from a reference in the same supercell. Our own code aligns each cell with the perfect one by its far atoms' core levels, and takes out the potential of a charged defect's images, as Kumagai and Oba's point charges (Phys. Rev. B 89, 195205) in the crystal's calculated static permittivity. The warm-ups start from neutral atoms' density, which in a charged cell draws a harmless warning from VASP's mixer (BRMIX).", "definitions": "A positive shift is to a higher binding energy. It's that between two peaks of one sample, with one Fermi level, in the limit of few defects. A defect that moves the Fermi level also moves all the peaks together, which isn't counted. A charged defect's own potential is counted, with no screening by free carriers or by a nearby defect of the other sign. The initial-state part is from the Kohn–Sham core level in the ground state, and the screening part is the rest, which is negative where the electrons screen the hole better than at the reference. The final state is the one that an SCF with a closed shell reached, and there are no satellites, widths or intensities. Few atoms lie beside a dilute defect, so a shift doesn't show that its peak could be seen. A small v is a vacancy.", "lab_check": "This method missed its lab check, whose mark was a mean miss of 25%. On 36 shifts of a host's atom with one or two known bonds changed, r²SCAN's mean miss was 0.63 eV, or 56% of the measured shifts' mean size (59% in HSE06 and 52% in PBEsol). Of the 34 that were measured at 0.3 eV or more, it gave 33 the right sign and 1 almost no shift, but it gave the smaller shift of Si–H in silicon the wrong sign. All are lines of O, C, Si, Ge or As, so no metal's line was checked, and none was measured at a lone defect in a bulk crystal. They are of the same bond at a surface, at an interface or in a film, where its strain, screening and charge differ. Our shift was too large in 13 of the 14 where our defect was charged (mostly O–H), and too small in 15 of the 22 where it was neutral. On 6 shifts between two forms of a guest, mostly in heavily doped or implanted samples, r²SCAN's mean miss was 2.55 eV (89%), with every sign right. Most of that miss is from two shifts in SiO₂ between forms of opposite charge, which it made about 2.5 times too large.", "known_error": "In our tests in r²SCAN, a cell about twice as large moved 35 shifts at 16 charged defects by a mean 0.02 eV (1.5% of their mean size) and at most 0.08, and 12 shifts at 6 neutral ones by a mean 0.04 eV (6%) and at most 0.15, at a deep defect in silicon. A cutoff of 600 eV with harder PAW files for the light elements moved 20 shifts by a mean 0.01 eV (0.7%). Like atoms' core levels in the perfect cells differ by up to 0.04 eV, and mostly by under 0.01, so a shift of under 0.1 eV means little. Searching 61 defects again, with three times the random moves, found a lower state at 7 of their 183 stable charges (4%).", "notes": ["H has no core level.", "With one k-point, atoms that should be alike beside a deep defect in silicon can differ in their places and shifts, and the most shifted of them is the one given. This host has shown the same error.", "This PAW file for As freezes the shallow 3d shell that holds the hole, which can put its shifts off, above all beside O or F. "], "lines": [{"line": "As 3d", "atom": "As1", "which": "the defect's own As", "neighbours_in_r²SCAN": "1 H at 1.44 Å and 4 C at 1.79 to 1.84 Å", "against": "the line of As_C(+1) in the same crystal", "shift_eV": {"r²SCAN": -2.63, "HSE06": -2.73, "PBEsol": -2.59}, "agreement_between_methods": "The three methods agree on the sign. They span 0.14 eV, or 5% of their mean size.", "parts_in_r²SCAN_eV": {"initial_state": -2.35, "screening": -0.28}, "alignment_and_images_included_in_r²SCAN_eV": -0.62, "reference_sites_in_r²SCAN": [{"neighbours": "4 C at 1.77 Å"}]}, {"line": "C 1s", "atom": "C6", "which": "the C whose bonds the defect changes most, or one of several such, which is on or near a site of its own, 1.8 Å from the nearest part of the defect", "neighbours_in_r²SCAN": "3 C at 1.49 to 1.55 Å and 1 As at 1.79 Å", "against": "the line of C in the perfect crystal", "shift_eV": {"r²SCAN": -1.04, "HSE06": -1.09, "PBEsol": -0.99}, "agreement_between_methods": "The three methods agree on the sign. They span 0.10 eV, or 10% of their mean size.", "parts_in_r²SCAN_eV": {"initial_state": -0.77, "screening": -0.27}, "alignment_and_images_included_in_r²SCAN_eV": 0.12, "reference_sites_in_r²SCAN": [{"neighbours": "4 C at 1.54 Å"}]}, {"line": "C 1s", "atom": "C17", "which": "of the C at and around the defect, the one with the largest positive initial-state shift, which is on or near a site of its own, 2.7 Å from the nearest part of the defect", "neighbours_in_r²SCAN": "4 C at 1.52 to 1.56 Å", "against": "the line of C in the perfect crystal", "shift_eV": {"r²SCAN": 0.17, "HSE06": 0.17, "PBEsol": 0.16}, "agreement_between_methods": "The three methods agree on the sign. They span 0.01 eV, or 6% of their mean size.", "parts_in_r²SCAN_eV": {"initial_state": 0.19, "screening": -0.02}, "alignment_and_images_included_in_r²SCAN_eV": 0.12, "reference_sites_in_r²SCAN": [{"neighbours": "4 C at 1.54 Å"}]}], "structure_in_r²SCAN": {"shape": "One As lies on a 4-fold site of C, with 1 H at 1.44 Å and 4 C at 1.79 to 1.84 Å. One H lies between the sites, with 1 As at 1.44 Å and 6 C at 1.62 to 1.81 Å. Those two atoms are 1.44 Å apart.", "largest_force_eV_per_Å": 0.01, "triplet_above_the_closed_shell_at_this_structure_and_k_point_eV": 3.17, "nearest_and_most_shifted_atoms": {"columns": "atom, x, y and z (Å from the defect's middle), and initial-state shift (eV; As 3d and C 1s) from its own site in the perfect crystal, or for one of the defect's own atoms from its reference", "rows": ["As1 -0.414 0.414 -0.416 -2.35", "H2 0.414 -0.414 0.416 –", "C3 1.351 0.522 1.348 +0.13", "C4 -0.522 -1.351 1.348 +0.13", "C5 1.351 -1.351 -0.524 +0.14", "C6 0.551 1.575 0.547 -0.77", "C7 0.550 -0.551 -1.576 -0.75", "C8 -1.574 -0.551 0.547 -0.77", "C9 0.405 -0.405 2.220 +0.08", "C10 2.223 -0.404 0.402 +0.07", "C11 0.404 -2.223 0.402 +0.07", "C12 -1.473 1.473 -1.476 -0.69", "C13 -0.463 2.324 1.347 +0.12", "C14 -2.324 0.463 1.348 +0.12", "C15 1.350 0.463 -2.326 +0.13", "C16 -0.463 -1.350 -2.327 +0.12", "C17 -2.287 2.287 -0.487 +0.19", "C18 2.232 1.389 2.229 -0.28", "C19 -1.389 -2.232 2.229 -0.28", "C20 2.231 -2.231 -1.391 -0.27"]}, "references": {"As_C(+1)": "One As lies on a 4-fold site of C, with 4 C at 1.77 Å."}, "primitive_cell_Å": ["0.0000 1.7799 -1.7799", "-1.7799 -1.7799 0.0000", "0.0000 1.7799 1.7799"], "supercell_matrix": [[-3, 0, 3], [-3, 0, -3], [-3, -6, -3]], "nearest_image_Å": 10.7}, "run_times": ["r²SCAN relaxation in VASP, with core levels and a triplet's single point, 2 runs (216 to 217 atoms): 177 to 203 s each on 16 vCPUs (AMD EPYC).", "r²SCAN relaxation of the perfect cell in VASP, with core levels and Bader charges (216 atoms): 156 s on 16 vCPUs (AMD EPYC).", "r²SCAN single point in VASP, and its Bader charges in critic2 (216 atoms): 141 s on 16 vCPUs (AMD EPYC).", "r²SCAN single points without a core hole and with each, in VASP, from a semilocal warm-up, 3 runs (216 to 217 atoms): 105 to 511 s each on 16 vCPUs (AMD EPYC).", "HSE06 single point without a core hole, in VASP, from a semilocal warm-up, 3 runs (216 to 217 atoms): 270 to 424 s each on 16 vCPUs (AMD EPYC).", "HSE06 single point with a core hole, in VASP, from a semilocal warm-up, 5 runs (216 to 217 atoms): 278 to 596 s each on 16 vCPUs (AMD EPYC).", "PBEsol single points without a core hole and with each, in VASP, from a semilocal warm-up, 3 runs (216 to 217 atoms): 140 to 250 s each on 16 vCPUs (AMD EPYC).", "PBEsol single point without a core hole, in VASP, from a semilocal warm-up (216 atoms): 80 s on 16 vCPUs (AMD EPYC)."]}